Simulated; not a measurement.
{"formula": "Mn2O3F", "space_group": "Imma", "property": "orbital make-up of the electronic states", "method": {"name": "r²SCAN+U (U = 1.7 eV on Mn), with Löwdin's projections of the states", "program": "our DFT code", "known_error": "In our tests on eleven compounds of Cr to Ni, VASP's U, which acts on other orbitals than our DFT code's, gave the d states 1 to 9 points more of the valence edge, in one made the lowest empty state another band's, and moved the d states' centre up by up to 0.4 eV and the anion's p down by up to 0.6 in the five where those were compared, while another choice of orbitals often changes a share by 10 to 60% of itself."}, "notes": ["Our DFT code projects the states on free atoms' orbitals, made orthogonal by Löwdin's method, and our own script averages over energy, so counts and shares are approximate.", "A shell's centre is the mean energy of the middle 80% of its filled states, over all its element's atoms, and its marks are the means around their 10% and 90% points. Its count includes its share of the bonds, so a formally empty shell has one too.", "What a shell has below the lowest energy that is counted, as in the 2s bands of N, O and F, is left out, so its count can be short.", "Energies are from the valence-band top, and states are counted down to −12 eV. A shell may have gaps between its marks, so its centre is a mean and needn't be a level. Weight in a distant band can pull a mark far out, and the centre too.", "The U lowers the filled states of the shell that it acts on and raises the empty ones, so these figures depend on its size.", "The shares of the highest filled and the lowest empty state are means over any states that are degenerate with them. Those within 0.3 eV can differ, since a flatter band nearby can outweigh that state.", "The rest of the states lies in shells that aren't named, such as most elements' outer s, or in no orbital, as between the atoms. Most metals' empty p shells aren't projected on, so their neighbours' counts and shares take in part of that weight.", "The remaining notes are on the crystal's structure and ground state.", "In our tests on oxides, the gap in r²SCAN with a U missed measured ones by 0.5 eV on average, and was about as often too wide as too narrow.", "r²SCAN+U can choose the wrong magnetic order, or give one to a crystal that really has none."], "caution": "The crystal's structure or ground state is in some doubt; see the notes after the results.", "values": {"filled_shells": {"Mn 3d": {"electrons_per_atom": 4.8, "centre_eV": -3.97, "lower_mark_eV": -6.4, "upper_mark_eV": -1.1}, "O 2p": {"electrons_per_atom": 5.0, "centre_eV": -3.17, "lower_mark_eV": -5.9, "upper_mark_eV": -0.8}, "F 2p": {"electrons_per_atom": 5.6, "centre_eV": -5.16, "lower_mark_eV": -6.9, "upper_mark_eV": -2.6}}, "shares_within_0.3_eV_of_the_valence_band_top_percent": {"O 2p": 47, "Mn 3d": 39, "F 2p": 11, "the rest": 3}, "shares_within_0.3_eV_of_the_conduction_band_bottom_percent": {"Mn 3d": 70, "O 2p": 11, "F 2p": 9, "the rest": 10}, "shares_of_the_highest_filled_state_percent": {"Mn 3d": 54, "F 2p": 25, "O 2p": 18, "the rest": 3}, "shares_of_the_lowest_empty_state_percent": {"Mn 3d": 77, "F 2p": 8, "O 2p": 3, "the rest": 12}, "other_spins_edge_below_the_valence_band_top_eV": 0.37, "other_spins_edge_above_the_conduction_band_bottom_eV": 1.86, "top_and_bottom_have_opposite_spins": false}, "structure": {"cell": {"a": 5.922, "b": 6.241, "c": 6.485}, "sites": [["Mn", "4c", 0.25, 0.25, 0.25], ["Mn", "4e", 0, 0.25, 0.7243], ["O", "4e", 0, 0.25, 0.4367], ["O", "8g", 0.25, 0.558, 0.25], ["F", "4e", 0, 0.25, 0.0233]], "relaxed_in": "r²SCAN+U (U = 1.7 eV on Mn)", "starting_structure": "a calculated one from the Materials Project"}, "ground_state": {"method": "r²SCAN+U", "program": "our DFT code", "energy_above_hull_meV_per_atom": 35, "magnetic_order": "ferromagnetic"}, "notes_on_the_results": {"notes": ["The remaining notes are on the crystal's structure and ground state.", "The gap depends on the magnetic order: on the k-points of the final runs in r²SCAN+U, an order with opposed spins at +5.6 meV per Mn has a gap about 0.4 eV wider than the given order's.", "The electrons with a U may settle in several states, and this is the lowest that a search found in this cell."]}, "run_times": {"this_property": ["Our DFT code, r²SCAN+U single point with density of states (12 atoms, 7×7×7 k-mesh, 13×13×13 k-mesh for the density of states, spin-polarised): 66 s on 16 vCPUs (Intel Xeon)."]}}